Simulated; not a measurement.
{"formula": "GaAsO4", "space_group": "P3_121", "property": "relaxed structure and ground state", "method": {"name": "B3LYP", "program": "dft", "in_general": "The crystal is relaxed with density functional theory in a plane-wave PAW code, using B3LYP, a hybrid functional that was fitted to molecules, with a fifth of exact exchange, with spin. DFT starts from a learned potential's guess (PET-MAD or PET-OMat) where that lies near the starting structure, and from the starting structure too where the guess goes far. A few collinear magnetic orders are tried wherever a moment survives, and the relaxation keeps the starting symmetry unless such an order lowers it. All this is at 0 K, for perfectly ordered crystals, without zero-point energy, spin–orbit coupling, a Hubbard U or long-range dispersion forces. Here r²SCAN relaxes each crystal first and searches its magnetic orders. B3LYP then relaxes it again on a coarser k-mesh, and its energy is corrected to the usual mesh by the change that r²SCAN shows between the two. In HSE06, where we tested it, that leaves an error of about 2 meV per atom in an insulator, and up to 20 in a metal. Where both functionals give a crystal no moments and a gap of over 0.15 eV, and r²SCAN shows that the coarser mesh displaces its structure, that is corrected in the same way."}, "structure": {"cell": {"a": 5.153, "c": 11.594}, "sites": [["Ga", "3a", 0.4583, 0, "1/3"], ["As", "3b", 0.458, 0, "5/6"], ["O", "6c", 0.0991, 0.6953, 0.2797], ["O", "6c", 0.1227, 0.7173, 0.7904]], "relaxed_in": "B3LYP", "starting_structure": "a measured one from the Crystallography Open Database", "before_relaxation": {"space_group": "P3_121", "cell": {"a": 4.993, "c": 11.366}, "sites": [["Ga", "3a", 0.4504, 0, "1/3"], ["As", "3b", 0.4499, 0, "5/6"], ["O", "6c", 0.091, 0.6915, 0.2859], ["O", "6c", 0.0955, 0.6965, 0.7912]]}}, "values": {"volume_Å3_per_atom": 14.81, "density_g_per_cm3": 3.9, "formation_energy_eV_per_atom": -1.602, "band_gap_eV": 5.46, "least_direct_gap_eV": 5.56, "magnetic_order": "none"}, "measured": ["Measured at 293 K: a = 4.993 Å and c = 11.366 Å (Revue de Chimie Minerale 20, 338, 1983; COD 1518033). The relaxed volume is 8.7% larger. In the measured cell, the relaxed fractional coordinates put every atom within 0.13 Å of its measured place."], "notes_on_the_results": {"notes": ["Relaxed GaAsO₄: space group P3_121, 18 atoms in the primitive cell, 14.81 Å³ per atom, 3.90 g/cm³", "Neighbours: Ga has 4 O at 1.84 Å [GaO₄ tetrahedron, angles 106 to 113°]. As has 4 O (2 at 1.68 and 2 at 1.69 Å) [AsO₄ tetrahedron]. O1 has 1 As at 1.69 Å and 1 Ga at 1.84 Å (As–O–Ga 134°). O2 has 1 As at 1.68 Å and 1 Ga at 1.84 Å (As–O–Ga 134°).", "Formation energy: −1.602 eV per atom, from α-Ga (space group Cmce), grey As (space group R-3m) and O₂ molecules.", "Magnetism: no moments.", "r²SCAN had relaxed the crystal to 13.75 Å³ per atom.", "Band gap (B3LYP): 5.46 eV, indirect, from K to Γ. The least direct gap is 5.56 eV, at Γ. On this structure r²SCAN's gap is 4.00 eV, and its least direct gap is 4.09 eV."]}, "run_times": {"this_calculation": ["r²SCAN single point, 4 runs (18 atoms): from 6 s (36 k-points) to 46 s (243 k-points) on 4 vCPUs, summing to 82 s.", "r²SCAN relaxation (18 atoms, 50 k-points, 5 steps): 36 s on 4 vCPUs (AMD EPYC 7R13).", "B3LYP relaxation (18 atoms, 36 k-points, 6 steps): 59 s on 16 vCPUs (Intel Xeon).", "r²SCAN single point with band energies (18 atoms, 50 k-points, bands at 52 k-points): 10 s on 16 vCPUs (AMD EPYC).", "r²SCAN single point with band energies (18 atoms, 50 k-points, bands at 11 k-points): 11 s on 4 vCPUs (AMD EPYC).", "B3LYP single point (18 atoms, 36 k-points): 17 s on 16 vCPUs (AMD EPYC).", "Together these used 32 vCPU-minutes."]}}